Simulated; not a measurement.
{"formula": "Sr5NpN5", "space_group": "C2", "property": "magnetic ground state among collinear orders", "method": {"name": "r²SCAN", "program": "dft", "known_error": "On compounds of Ce, Yb and the actinides in our tests, it told rightly whether a magnet has a net moment or is an antiferromagnet in 29 of 41, and gave moments to 30 of 43 that have no magnetic order."}, "notes": ["The moments are spins alone, and a site's is that within a sphere whose radius is about 0.4 of its atom's shortest bond.", "A label such as N2 counts that element's sites, in the structure's order.", "The values with spin–orbit coupling rest on a further run, with no atom moved and the spins started along c. All the others leave it out. A small change in an actinide's spin doesn't show that the coupling matters little.", "A partly filled 5f shell has several states in r²SCAN, and a calculation can end in one that is up to 0.1 eV per atom above the lowest, with another gap and another ranking of the magnetic orders.", "The moments on neptunium are the spins alone, without the orbital moment, which opposes the spin and is usually as large or larger. The real moments on neptunium, and their order, may be quite different, or they may vanish.", "The fillings of the 5f orbitals in these states weren't compared, so some of the difference between them may not be a coupling of the spins.", "r²SCAN puts the filled 5f levels of neptunium too high and the empty ones too low, so the real gap may be much wider than r²SCAN's."], "caution": "Some of these results are doubtful; see the notes after them.", "structure": {"cell": {"a": 11.64, "b": 5.275, "c": 7.319, "beta": 108.68}, "sites": [["Sr", "2a", 0, 0, 0], ["Sr", "4c", 0.1695, 0.5015, 0.3458], ["Sr", "4c", 0.1756, 0.5037, 0.8125], ["Np", "2b", 0, 0.9873, 0.5], ["N", "2b", 0, 0.5672, 0.5], ["N", "4c", 0.1411, 0.0052, 0.782], ["N", "4c", 0.137, 0.0025, 0.358]], "relaxed_in": "r²SCAN", "starting_structure": "a calculated one from the Alexandria database"}, "values": {"magnetic_order": "antiferromagnetic", "kind_of_order_is_decided_in_this_method": true, "net_moment_μB_per_formula_unit": 0.0, "site_moments_μB": {"Np": [1.21, -1.21], "N2": [0.07, -0.07], "N3": [0.07, -0.07]}, "with_spin_orbit": {"sizes_of_spin_moments_μB": {"Np": 1.12}}, "without_it_on_the_same_k_points": {"sizes_of_spin_moments_μB": {"Np": 1.21}}, "list_of_orders": [{"order": "the ground state's order (spins opposed in all of the Np–Np pairs at 5.29 Å, half at 6.39 Å and all at 7.32 Å)", "energy_meV_per_magnetic_atom": -220}, {"order": "spins opposed in all of the Np–Np pairs at 5.29 Å, half at 6.39 Å and none at 7.32 Å", "energy_meV_per_magnetic_atom": -218}, {"order": "spins opposed in none of the Np–Np pairs at 5.29 Å, all at 6.39 Å and all at 7.32 Å", "energy_meV_per_magnetic_atom": -151}, {"order": "spins opposed in none of the Np–Np pairs at 5.29 Å, none at 6.39 Å and all at 7.32 Å", "energy_meV_per_magnetic_atom": -1.1}, {"order": "parallel spins", "energy_meV_per_magnetic_atom": 0}]}, "ground_state": {"method": "r²SCAN", "program": "dft", "energy_above_hull_meV_per_atom": 40}, "notes_on_the_results": {"notes": ["By their coarse meshes of k-points, the list's energies can be several meV off.", "Spins are opposed in all of the Np–Np pairs at 5.28 Å and in half at 6.39 Å. The spins form alternating (1 1 −1) layers, 4.2 Å apart.", "This is the lowest state found from seven collinear starts. The list's distances and energies, per Np, are from rougher runs with fewer k-points, on the structure relaxed from parallel spins. With the two compared states relaxed and with the full k-points, this state lies 85 meV per Np below the state whose large Np spins are parallel. The list leaves out further states, from −0.3 up. In the list, the states at −1.1 and 0 are metals.", "The list's differences are far larger than the final runs', so its states probably have other fillings of the orbitals, and those differences aren't couplings of the spins."]}}